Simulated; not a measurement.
{"formula": "Yb2AmTaO6", "space_group": "P2_1/c", "property": "plasma frequency and Fermi velocity", "method": {"name": "r²SCAN", "program": "The DFT code and BoltzTraP2 26.3.1", "known_error": "In our tests on 28 metals, its plasma frequencies missed the measured ones by 13% in the median and were mostly too high, most of all in the magnets Fe and FeSn, at 1.7 and 2.6 times the measured."}, "notes": ["BoltzTraP2 interpolated the bands from 572 irreducible k-points. The sums over the Fermi surface are at 300 K, without spin–orbit coupling. The plasma frequency is Drude's, unscreened. All electrons are taken to have one mean free path λ, which isn't calculated. Correlations that make electrons heavier are left out.", "In reality an actinide's 5f bands are much changed by spin–orbit coupling and by correlation, which are left out, so these figures are only a rough guide wherever those bands reach the Fermi level.", "These are the figures of the magnetic order that is given, and can change much with that order.", "The remaining notes are on the crystal's structure and ground state.", "Nearly all the compounds of Am from which the hull is built are copies of like elements' compounds, so a missing competing phase is likelier than usual.", "r²SCAN binds trivalent Yb too weakly, by about 0.6 eV for each Yb atom beyond its usual error, and divalent YbCl₂ by 0.4, in our tests against measurement. It also puts Yb's filled 4f levels too high, which narrows the gap of a compound of divalent Yb or closes it.", "A partly filled 5f shell has several states in r²SCAN, and a calculation can end in one that is up to 0.1 eV per atom above the lowest, with another gap and another ranking of the magnetic orders. In our tests against measurement, r²SCAN bound trivalent americium too weakly, by about 0.8 eV for each Am atom, and tetravalent by 0.4. So it can make americium divalent where it really isn't.", "The ground state's moments on americium are the spins alone, without the orbital moments that spin–orbit coupling brings. In trivalent americium, the usual kind, the orbital moment cancels the spin, so americium may really have no moment.", "r²SCAN puts the filled 5f levels of americium too high and the empty ones too low, which can close a gap, and then makes its magnetic order unreliable.", "r²SCAN can give a metal moments that are too large, or that the real one lacks, and can choose the wrong order."], "caution": "The crystal's structure or ground state is in some doubt; see the notes after the results.", "structure": {"cell": {"a": 5.597, "b": 5.971, "c": 10.015, "beta": 124.95}, "sites": [["Yb", "4e", 0.2424, 0.0491, 0.7311], ["Am", "2a", 0, 0, 0], ["Ta", "2d", 0.5, 0, 0.5], ["O", "4e", 0.1482, 0.0877, 0.2791], ["O", "4e", 0.2409, 0.6636, 0.0416], ["O", "4e", 0.437, 0.2255, 0.0951]], "relaxed_in": "r²SCAN", "starting_structure": "a guess, made by putting other elements into another crystal's structure, with its cell estimated from like compounds, by learned potentials and a fit to DFT's volumes"}, "values": {"plasma_frequency_eV": 0.39, "rms_fermi_velocity_1e5_m_per_s": 0.32, "resistivity_times_mean_free_path_1e-16_ohm_m2": 114, "lowest_plasma_frequency_eV": 0.24, "highest_plasma_frequency_eV": 0.52, "resistivity_times_mean_free_path_along_best_axis_1e-16_ohm_m2": 67.9, "resistivity_times_mean_free_path_along_worst_axis_1e-16_ohm_m2": 267, "spin_polarisation_of_current_percent": 100}, "ground_state": {"method": "r²SCAN", "program": "dft", "energy_above_hull_meV_per_atom": 90, "magnetic_order": "ferromagnetic"}, "notes_on_the_results": {"notes": ["The plasma frequency is 0.52 eV along b, 0.37 at 14° from a and 0.24 at 14° from the normal to the ab plane, with a root mean square of 0.39.", "The resistivity times λ is 67.9 × 10⁻¹⁶ Ω m² along b, 126 at 14° from a and 267 at 14° from the normal to the ab plane, with a harmonic mean of 114.", "The mean plasma frequency is 0.39 eV for the majority spin and 0.00 eV for the minority spin, which add in squares. In these sums the two spins have 0.78 and 0.00 states per eV and atom. With one relaxation time, the current's spin polarisation is 100%, in favour of the majority spin.", "The remaining notes are on the crystal's structure and ground state.", "Another structure of this formula, one built by analogy with a form of Ca₂NdTaO₆, in space group Pc, lies 71 meV per atom below the crystal.", "With an open 4f shell on Yb, the crystal may really have a gap: in our tests r²SCAN left none in NaYbS₂, to which HSE06 gave 2.2 eV.", "Spin–orbit coupling takes the ground state's density of states at the Fermi level from 0.86 to 1.18 per eV per atom. So large a change may come from a sharp peak, and is then unreliable."]}, "run_times": {"this_property": ["r²SCAN single point with band energies, 6 runs (20 atoms, 360 k-points, spin-polarised): from 14 min to 19 min (both of those: bands at 286 k-points) on 32 vCPUs (Intel Xeon), summing to 1.7 h.", "BoltzTraP2, band interpolation and Boltzmann transport, 3 runs (20 atoms): from 5 s (21 bands, 88 irreducible k-points) to 8 s (22 bands, 220 irreducible k-points) on 4 vCPUs (AMD EPYC), summing to 20 s.", "Together these used 54 vCPU-hours."]}}